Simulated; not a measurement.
{"formula": "FeSbAs", "space_group": "P2_1/c", "property": "band gap", "method": {"name": "HSE06, without phonons or spin–orbit coupling", "program": "dft", "known_error": "In our tests HSE06 closed several narrow gaps, of up to 0.3 eV, and an optical one of 0.75 eV. A zero can also be false where the real crystal has a lower symmetry."}, "notes": ["The run keeps the crystal's symmetry, so it could miss a gap that needs orbitals or charges to order.", "The remaining notes are on the crystal's structure and ground state.", "r²SCAN puts the magnetic metals Cr, Fe and Co too low in energy beside many of their compounds, so one that has been made can seem unstable, most of all where that element is among its competing phases.", "r²SCAN can give a metal moments that are too large, or that the real one lacks, and can choose the wrong order."], "caution": "The crystal's structure or ground state is in some doubt; see the notes after the results.", "structure": {"cell": {"a": 6.51, "b": 6.256, "c": 6.327, "beta": 120.96}, "sites": [["Fe", "4e", 0.2254, 0.011, 0.496], ["Sb", "4e", 0.3415, 0.6339, 0.689], ["As", "4e", 0.1507, 0.1412, 0.8059]], "relaxed_in": "r²SCAN", "starting_structure": "a calculated one from the Alexandria database"}, "values": {"band_gap_eV": 0.0}, "ground_state": {"method": "r²SCAN", "program": "dft", "energy_above_hull_meV_per_atom": 47, "band_gap_eV": 0.0, "band_gap_with_spin_orbit_eV": 0.0, "magnetic_order": "antiferromagnetic"}, "notes_on_the_results": {"notes": ["The valence and conduction bands overlap, by at least 0.12 eV.", "The remaining notes are on the crystal's structure and ground state.", "In its magnetic order, a distortion strains the crystal by up to 0.2% and shifts atoms by up to 0.04 Å, which is averaged out in the structure that is given."]}, "run_times": {"this_property": ["HSE06 single point with band energies (24 atoms, 45 k-points, bands at 13 k-points, spin-polarised): 3.3 min on 32 vCPUs (AMD EPYC).", "HSE06 single point (24 atoms, 45 k-points, spin-polarised): 1.7 min on 32 vCPUs (AMD EPYC).", "Together these used 2.7 vCPU-hours."]}}